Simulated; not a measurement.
{"formula": "Cu2GaBSe4", "space_group": "I-4", "property": "effective masses", "method": {"name": "r²SCAN without spin–orbit coupling or phonons, as the bare bands' conductivity masses, averaged over each edge's carriers at 300 K", "program": "The DFT code and BoltzTraP2 26.3.1", "known_error": "In our tests against HSE06 with spin–orbit coupling, r²SCAN's mean masses were 8% off for the electrons of 12 semiconductors and 13% off for the holes of nine, which were mostly too light."}, "notes": ["A carrier's mass is the harmonic mean over directions.", "The distance to the next band is the least at one k-point, among the states within 0.1 eV of the edge.", "The remaining notes are on the crystal's structure and ground state.", "r²SCAN puts Cu's and Ag's filled d levels too high, so such a compound's gap is typically 0.6 to 1.1 eV too narrow, and can close."], "structure": {"cell": {"a": 5.434, "c": 10.452}, "sites": [["Cu", "2a", 0, 0, 0], ["Cu", "2c", 0, 0.5, 0.25], ["Ga", "2b", 0, 0, 0.5], ["B", "2d", 0, 0.5, 0.75], ["Se", "8g", 0.2204, 0.2727, 0.8635]], "relaxed_in": "r²SCAN", "starting_structure": "a calculated one, made by putting other elements into a structure from the Materials Project or the Crystallography Open Database and relaxing it with the learned potential PET-OMat"}, "values": {"electron_mass_mₑ": 0.15, "electron_masses_by_direction_mₑ": {"in the ab plane": 0.15, "along c": 0.15}, "electron_density_of_states_mass_mₑ": 0.14, "effective_density_of_conduction_states_at_300_K_per_cm3": 1.3e+18, "conduction_bottom_at": "Γ", "distance_to_the_next_conduction_band_eV": 0.66, "hole_mass_mₑ": 0.8, "hole_masses_by_direction_mₑ": {"in the ab plane": 0.89, "along c": 0.68}, "hole_density_of_states_mass_mₑ": 1.2, "effective_density_of_valence_states_at_300_K_per_cm3": 3.4e+19, "valence_top_at": "Γ", "distance_to_the_next_valence_band_eV": 0.06}, "ground_state": {"method": "r²SCAN", "program": "dft", "energy_above_hull_meV_per_atom": 36, "magnetic_order": "none"}, "run_times": {"this_property": ["r²SCAN single point with band energies, 2 runs (8 atoms, 75 k-points): 18 s (bands at 67 k-points) and 23 s (bands at 93 k-points) on 4 vCPUs (AMD EPYC).", "r²SCAN single point with band energies, 4 runs (8 atoms, 75 k-points): from 12 s (bands at 295 k-points) to 18 s (bands at 320 k-points) on 16 vCPUs (AMD EPYC), summing to 65 s.", "BoltzTraP2, band interpolation and Boltzmann transport (8 atoms, 4 bands, 687 irreducible k-points): 42 s on 4 vCPUs (AMD EPYC).", "Together these used 23 vCPU-minutes."]}}